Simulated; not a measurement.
{"formula": "C14H12CoN2O10", "space_group": "P-1", "property": "effective masses", "method": {"name": "r²SCAN+rVV10 without spin–orbit coupling or phonons, as the bare bands' conductivity masses, averaged over each edge's carriers at 300 K", "program": "The DFT code and BoltzTraP2 26.3.1"}, "notes": ["A carrier's mass is the harmonic mean over directions.", "The distance to the next band is the least at one k-point, among the states within 0.1 eV of the edge.", "A density-of-states mass is that of one band with both spins which would hold as many carriers.", "The moments are held in their order, which a real crystal may have lost at 300 K. Another order, even of nearly the same energy, can halve or double a heavy mass.", "Values are capped at 50 mₑ. A heavier mass is only rough, and the interpolation's noise can make it far too light.", "Coordinates of k are in the reciprocal axes of the conventional cell.", "The remaining notes are on the crystal's structure and ground state.", "Without a U, the gap in r²SCAN+rVV10 of a compound with moments on an open d shell can be several times too narrow.", "r²SCAN+rVV10 can choose the wrong magnetic order, or give one to a crystal that really has none."], "caution": "Some of these results are doubtful; see the notes after them.", "structure": {"cell": {"a": 4.929, "b": 6.549, "c": 12.089, "alpha": 93.9, "beta": 96.83, "gamma": 112.8}, "sites": [["N", "2i", 0.2278, 0.1294, 0.1641], ["H", "2i", 0.0672, 0.1138, 0.5859], ["H", "2i", 0.2868, 0.3441, 0.8984], ["H", "2i", 0.28, 0.5733, 0.3358], ["H", "2i", 0.3602, 0.5484, 0.5456], ["H", "2i", 0.4342, 0.9129, 0.1937], ["H", "2i", 0.5408, 0.2781, 0.9691], ["Co", "1a", 0, 0, 0], ["C", "2i", 0.0354, 0.6306, 0.8686], ["C", "2i", 0.1835, 0.3082, 0.2048], ["C", "2i", 0.2546, 0.9076, 0.5931], ["C", "2i", 0.3233, 0.4293, 0.309], ["C", "2i", 0.4039, 0.0582, 0.2285], ["C", "2i", 0.4504, 0.8308, 0.6651], ["C", "2i", 0.4859, 0.6395, 0.6258], ["O", "2i", 0.0993, 0.477, 0.831], ["O", "2i", 0.1476, 0.8178, 0.4956], ["O", "2i", 0.1436, 0.7488, 0.9641], ["O", "2i", 0.2062, 0.0733, 0.6402], ["O", "2i", 0.34, 0.223, 0.9252]], "relaxed_in": "r²SCAN+rVV10", "starting_structure": "a measured one from the Crystallography Open Database"}, "values": {"electron_mass_mₑ": 1.6, "electron_masses_by_direction_mₑ": {"at 20° from a": 0.81, "at 28° from the normal to the ac plane": 2.0, "at 5° from [11−1]": 5.7}, "electron_density_of_states_mass_mₑ": 1.7, "effective_density_of_conduction_states_at_300_K_per_cm3": 5.8e+19, "conduction_bottom_at": "zone-boundary point k = (0.5, −0.5, 0)", "distance_to_the_next_conduction_band_of_its_spin_eV": 0.02, "distance_to_the_conduction_bottom_of_the_other_spin_eV": 0.01, "hole_mass_mₑ": "over 50", "hole_masses_by_direction_mₑ": {"at 8° from [110]": "over 50", "at 10° from [1−10]": "over 50", "normal to the ab plane": "over 50"}, "hole_density_of_states_mass_mₑ": 19, "effective_density_of_valence_states_at_300_K_per_cm3": 2e+21, "valence_top_at": "zone-boundary point k = (0, 0.5, 0)", "distance_to_the_next_valence_band_of_its_spin_eV": 0.16, "distance_to_the_valence_top_of_the_other_spin_eV": 0.36}, "ground_state": {"method": "r²SCAN+rVV10", "program": "dft", "energy_above_hull_meV_per_atom": 160, "magnetic_order": "ferromagnetic", "kind_of_order_is_decided_in_this_method": false}, "notes_on_the_results": {"notes": ["Holes, whose edge lies at the zone-boundary point k = (0, 0.5, 0): 270 mₑ at 8° from [110], 450 at 10° from [1−10] and 2700 normal to the ab plane, with a harmonic mean of 470. Their density-of-states mass, that of one band with both spins which would hold as many carriers as all their valleys do, is 18.6 mₑ. At the edge's own wavevector, the next band of its spin lies 0.17 eV lower. Among the states within 0.1 eV of the edge, that vertical distance falls to about 0.16 eV. The other spin's edge lies about 0.36 eV lower.", "The gap of these bands, 1.02 eV, is well under HSE06's, 2.74, but HSE06 can overstate the gaps of such compounds, so either may be the nearer.", "The remaining notes are on the crystal's structure and ground state.", "Its volume ends 7% smaller than in the measured structure from which it began. The calculation leaves out thermal and zero-point expansion.", "The magnetic order is undecided, since the lowest states are too close to rank with confidence."], "on_the_method": {"known_error": "We have no test on magnets or on crystals of molecules or on bands as narrow as its holes', whose masses depend strongly on the functional, and whose real carriers often hop as small polarons."}}, "run_times": {"this_property": ["r²SCAN+rVV10 single point with band energies, 5 runs (39 atoms, 144 k-points, spin-polarised): from 52 s (bands at 296 k-points) to 99 s (bands at 320 k-points) on 16 vCPUs, summing to 5.8 min.", "BoltzTraP2, band interpolation and Boltzmann transport (39 atoms, 7 bands, 610 irreducible k-points): 9 s on 4 vCPUs (AMD EPYC).", "Together these used 94 vCPU-minutes."]}}